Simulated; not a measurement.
{"formula": "RbFeMo2O8", "space_group": "P-3m1", "property": "the optical frequencies, with the atoms that move in each", "method": {"name": "lattice dynamics at Γ, starting from the crystal as relaxed in rev-vdW-DF2", "program": "VASP 6.6.1", "run_in": "rev-vdW-DF2", "as_run": ["VASP calculated the vibrations at Γ from displacements in rev-vdW-DF2, for the relaxed crystal, in its magnetic order and averaged over that order's domains."], "in_general": "The harmonic frequencies at the zone centre of the primitive cell are calculated in the ground state's own method and magnetic order, for a metal or an insulator. They leave out the longitudinal shift, anharmonicity and the rest of the zone, so they can't show that a crystal is stable. Against 15 or more crystals' measurements, r²SCAN's and HSE06's highest frequency was typically 2 or 3% off, more if soft. Our DFT code gives the force constants, or VASP the forces on displaced atoms, from which our own scripts take them. The scripts impose the crystal's symmetry and the acoustic sum rule, and find the modes."}, "notes": ["VASP calculated the vibrations at Γ from displacements in rev-vdW-DF2, for the relaxed crystal, in its magnetic order and averaged over that order's domains."], "caution": "Some of these results are doubtful; see the notes after them.", "structure": {"cell": {"a": 5.722, "c": 7.4}, "sites": [["Rb", "1a", 0, 0, 0], ["Fe", "1b", 0, 0, 0.5], ["Mo", "2d", "1/3", "2/3", 0.2644], ["O", "2d", "1/3", "2/3", 0.0298], ["O", "6i", 0.1618, 0.8382, 0.3399]], "relaxed_in": "rev-vdW-DF2", "starting_structure": "a calculated one from the Materials Project"}, "values": {"lowest_optical_vibration_at_Γ_in_cm⁻¹": -40, "highest_vibration_at_Γ_without_the_longitudinal_shift_in_cm⁻¹": 932}, "notes_on_the_results": {"notes": ["Optical vibrations at Γ in cm⁻¹, each with the element that has the largest share of its kinetic energy: 40i (100% O), 61 (×2, 72% O), 64 (×2, 77% Rb), 113 (80% Rb), 120 (100% O), 140 (×2, 71% O), 141 (×2, 92% O), 150 (76% Mo), 205 (×2, 77% Fe), 249 (58% Fe), 283 (×2, 96% O), 324 (×2, 92% O), 330 (×2, 87% O), 341 (66% O), 347 (×2, 75% O), 353 (96% O), 727 (×2, 78% O), 756 (×2, 79% O), 847 (83% O), 911 (81% O), 927 (97% O), 932 (100% O). In a polar crystal these are the transverse frequencies.", "An imaginary frequency means that in rev-vdW-DF2 the crystal would distort along that vibration. Moving the atoms along the vibration at 40i cm⁻¹ would lower the space group to P-3.", "By site, the lowest vibration's kinetic energy is 100% O2.", "With an imaginary vibration, no element's frequency in step with its copies is given, nor the root mean square of all."], "on_the_method": {"caveats": ["An imaginary frequency means that in rev-vdW-DF2 the crystal would distort along that vibration."]}}, "run_times": {"this_calculation": ["VASP, rev-vdW-DF2 forces in one displaced cell for Γ phonons, 22 runs (24 atoms, 60 k-points, spin-polarised): 16 to 32 min each on 16 vCPUs, summing to 8.6 h."]}}